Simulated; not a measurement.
{"formula": "KScH2As2O8", "space_group": "C2/c", "property": "Seebeck coefficient against doping and temperature", "of": {"carriers": "holes"}, "method": {"name": "Boltzmann equation at a constant relaxation time, on r²SCAN's bands with spin–orbit coupling", "program": "The DFT code and BoltzTraP2 26.3.1", "known_error": "In our only tests with gaps over 1 eV in r²SCAN, on three oxides and TiCoSb, whose gaps reach 2.2 eV, it fell short of all 14 measured coefficients, typically by a third."}, "notes": ["BoltzTraP2 interpolated the bands from 118 k-points that symmetry leaves distinct, and misses further points near the edges by about 2 meV.", "Each mass is that of one parabolic band with as many holes and the same conductivity or Seebeck coefficient.", "The values without an axis are for grains of all orientations side by side. In so low a symmetry the axes are the conductivity's principal ones, which are found anew at each doping and temperature.", "While one sign of carrier conducts, the coefficient depends on how the relaxation time changes with energy, and not on its length. The second set of values has scattering in proportion to the density of states, which in doped crystals missed measurements by more, nearly always falling short, and sometimes had the wrong sign.", "Doping only moves the Fermi level in the static crystal's bands, which is crude at 10²¹ per cm³. Phonon drag and polarons are left out, and whether the crystal can be so doped or so heated isn't calculated.", "The remaining notes are on the crystal's structure and ground state.", "The gap in r²SCAN is typically 20 to 30% too narrow, by our tests."], "caution": "Some of these results are doubtful; see the notes after them.", "values": {"net_doping_per_cm3": [1e+18, 1e+19, 1e+20, 1e+21], "seebeck_coefficient_microvolt_per_K": {"300 K": [771, 572, 374, 179], "600 K": [841, 643, 445, 248], "900 K": [878, 680, 482, 284]}, "seebeck_coefficient_with_scattering_by_density_of_states_microvolt_per_K": {"300 K": [750, 552, 354, 168], "600 K": [836, 637, 440, 245], "900 K": [884, 686, 488, 292]}, "seebeck_coefficient_by_axis_microvolt_per_K": {"best conducting": {"300 K": [776, 578, 380, 189], "600 K": [835, 637, 438, 240], "900 K": [863, 664, 466, 267]}, "second": {"300 K": [757, 559, 360, 161], "600 K": [842, 644, 446, 253], "900 K": [891, 692, 494, 298]}, "third": {"300 K": [776, 578, 380, 181], "600 K": [854, 655, 457, 263], "900 K": [895, 697, 498, 301]}}, "conductivity_over_relaxation_time_1e18_per_ohm_m_s": {"300 K": [0.0015, 0.015, 0.15, 1.4], "600 K": [0.0011, 0.011, 0.11, 1.0], "900 K": [0.00093, 0.0093, 0.093, 0.9]}, "conductivity_over_relaxation_time_by_axis_1e18_per_ohm_m_s": {"best conducting": {"300 K": [0.0023, 0.023, 0.23, 2.0], "600 K": [0.0017, 0.017, 0.16, 1.6], "900 K": [0.0013, 0.013, 0.13, 1.3]}, "second": {"300 K": [0.0014, 0.014, 0.14, 1.2], "600 K": [0.00091, 0.0091, 0.09, 0.85], "900 K": [0.0008, 0.008, 0.08, 0.78]}, "third": {"300 K": [0.00094, 0.0094, 0.093, 0.83], "600 K": [0.00071, 0.0071, 0.07, 0.68], "900 K": [0.00065, 0.0065, 0.065, 0.64]}}, "fermi_level_below_the_valence_band_top_eV": {"300 K": [-0.19, -0.13, -0.07, 0.0], "600 K": [-0.42, -0.3, -0.18, -0.05], "900 K": [-0.66, -0.48, -0.3, -0.12]}, "conductivity_mass_in_electron_masses": {"300 K": [18, 18, 19, 21], "600 K": [26, 26, 26, 27], "900 K": [30, 30, 30, 31]}, "seebeck_mass_in_electron_masses": {"300 K": [8.6, 8.6, 8.5, 8.0], "600 K": [7.4, 7.4, 7.4, 7.2], "900 K": [6.6, 6.6, 6.5, 6.4]}, "highest_power_factor_over_relaxation_time_1e10_W_per_m_K2_s": {"300 K": 4.4, "600 K": 6.4, "900 K": 7.3}, "doping_at_that_power_factor_per_cm3": {"300 K": 9e+20, "600 K": 1e+21, "900 K": 1e+21}, "seebeck_coefficient_at_that_power_factor_microvolt_per_K": {"300 K": 186, "600 K": 248, "900 K": 284}, "gap_of_these_bands_eV": 4.93}, "structure": {"cell": {"a": 8.42, "b": 10.579, "c": 9.198, "beta": 109.72}, "sites": [["K", "4c", 0.25, 0.25, 0], ["Sc", "4e", 0, 0.1406, 0.25], ["H", "8f", 0.1837, 0.4857, 0.5444], ["As", "8f", 0.2235, 0.0968, 0.6393], ["O", "8f", 0.0523, 0.1363, 0.4899], ["O", "8f", 0.1389, 0.4867, 0.4297], ["O", "8f", 0.1824, 0.0031, 0.7696], ["O", "8f", 0.1832, 0.2742, 0.2656]], "relaxed_in": "r²SCAN", "starting_structure": "a measured one from the Crystallography Open Database"}, "ground_state": {"method": "r²SCAN", "program": "dft", "energy_above_hull_meV_per_atom": 0, "magnetic_order": "none"}, "notes_on_the_results": {"notes": ["The holes are so heavy that they may hop rather than move in bands, which the calculation assumes.", "The bands have a gap of 4.93 eV, against a gap of 4.93 eV without spin–orbit coupling.", "Within 0.3 eV of their top, the valence bands have maxima at the zone-boundary point k = (0, 1, 0) (one valley) and at the zone-boundary point k = (0, 0, 0.5) (one valley, 0.14 eV lower). Here k is in the reciprocal axes of the conventional cell. Valleys with a barrier of under 15 meV between them count as one.", "The highest power factor is sought among the dopings of 10¹⁷ to 10²¹ per cm³ that give the coefficient the carriers' own sign, and leave the Fermi level within 0.5 eV of the gap. At 600 and 900 K it is still rising at one of those limits."]}, "run_times": {"this_property": ["r²SCAN+SOC single point with band energies, 3 runs (28 atoms, 30 k-points): from 19 s (bands at 33 k-points) to 54 s (bands at 89 k-points) on 16 vCPUs, summing to 1.8 min.", "BoltzTraP2, band interpolation and Boltzmann transport (28 atoms, 23 bands, 118 irreducible k-points): 6 s on 4 vCPUs (Intel Xeon).", "BoltzTraP2, band interpolation and search for valleys (28 atoms, 23 bands, 118 irreducible k-points): 2 s on 4 vCPUs (Intel Xeon).", "Together these used 29 vCPU-minutes."]}}